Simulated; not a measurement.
{"series": "Selective deposition: MoCl₅ [molybdenum pentachloride] on a layer of each inhibitor on bare tetragonal W₂N(001), of the β-Mo₂N type", "what_changes": "the inhibitor", "about": "These values are gathered from the members' own records, and the series may have further members that aren't given here. A pair of members is compared in the methods that have both. The methods disagree on it if two put it in opposite orders, each by more than any stated margin, and it's otherwise too close to tell if one is within that margin. Signs are counted likewise. A percentage is null where the mean size is within the margin. Agreement between methods doesn't show that they're right.", "quantities": [{"quantity": "the whole precursor's adsorption energy on the full layer, in eV", "methods_and_checks": ["Plane-wave PAW DFT on slabs in the DFT code. Learned potentials proposed the structures, r²SCAN+rVV10 converged them, and any other method is a single point on those. Energies have no zero-point terms. Each member has the fastest of its searched reactions, by transition-state theory at 250 °C and 10 Pa, so the sort can change along the series. A product can fall back until its by-product leaves, or until a further step uses it up, which is assumed to take a second. An H atom that splits off an arriving molecule on a metal is assumed not to return. The layer is one packing in a small periodic cell, on an ideal slab, and a missing molecule repeats in every cell. A real layer has a range of gaps, and boundaries and dirt, and can spread aside to make room. A co-reactant can also change it, as by hydrolysing a silane's remaining ligands. So these numbers don't say whether a real film grows. No barrier in a layer has been checked against a measurement. Forty cases on layers were searched again, from another seed and with twice the effort. In r²SCAN+rVV10, 76 bound states moved by 0.06 eV on average (5% of the binding), and three were lower by 0.2 to 0.9 eV. 126 reactions' tops moved by 0.15 eV (13% of their mean distance from the gas's level): 12 were lower by 0.2 to 1.3 eV, and 14 higher by 0.2 to 1.0. So the fastest rate at 250 °C moved over a hundredfold on 17 of 75 faces. Both searches share their potentials and their rules for sites, and can miss the same path. These are calculated steps on ideal slabs, and no forecast of whether or where a film grows, even where the methods agree. A rule that we built on such steps called 22 of 50 published cases of selective deposition rightly (44%), where always saying “no selectivity” gets 25."], "members": [{"member": "aniline", "note": "It's held by a transfer of charge, with no bond, and so this depends on its coverage.", "r²SCAN+rVV10": -1.87, "rev-vdW-DF2": -1.44, "optB88-vdW": -1.7}]}, {"quantity": "the energy of the fastest reaction's top on the full layer, from the reactants, in eV", "methods_and_checks": ["Plane-wave PAW DFT on slabs in the DFT code. Learned potentials proposed the structures, r²SCAN+rVV10 converged them, and any other method is a single point on those. Energies have no zero-point terms. Each member has the fastest of its searched reactions, by transition-state theory at 250 °C and 10 Pa, so the sort can change along the series. A product can fall back until its by-product leaves, or until a further step uses it up, which is assumed to take a second. An H atom that splits off an arriving molecule on a metal is assumed not to return. The layer is one packing in a small periodic cell, on an ideal slab, and a missing molecule repeats in every cell. A real layer has a range of gaps, and boundaries and dirt, and can spread aside to make room. A co-reactant can also change it, as by hydrolysing a silane's remaining ligands. So these numbers don't say whether a real film grows. No barrier in a layer has been checked against a measurement. Forty cases on layers were searched again, from another seed and with twice the effort. In r²SCAN+rVV10, 76 bound states moved by 0.06 eV on average (5% of the binding), and three were lower by 0.2 to 0.9 eV. 126 reactions' tops moved by 0.15 eV (13% of their mean distance from the gas's level): 12 were lower by 0.2 to 1.3 eV, and 14 higher by 0.2 to 1.0. So the fastest rate at 250 °C moved over a hundredfold on 17 of 75 faces. Both searches share their potentials and their rules for sites, and can miss the same path. These are calculated steps on ideal slabs, and no forecast of whether or where a film grows, even where the methods agree. A rule that we built on such steps called 22 of 50 published cases of selective deposition rightly (44%), where always saying “no selectivity” gets 25."], "members": [{"member": "aniline", "note": "[C₆H₅N]H* + MoCl₅ → [C₆H₅N]MoCl₄* + HCl, where the inhibitor's group is in square brackets. Somewhere on its path other bonds changed too, or an inhibitor was pushed up.", "r²SCAN+rVV10": -1.07, "rev-vdW-DF2": -0.93, "optB88-vdW": -1.18}]}, {"quantity": "the whole precursor's adsorption energy on the layer with one molecule missing, in eV", "methods_and_checks": ["Plane-wave PAW DFT on slabs in the DFT code. Learned potentials proposed the structures, r²SCAN+rVV10 converged them, and any other method is a single point on those. Energies have no zero-point terms. Each member has the fastest of its searched reactions, by transition-state theory at 250 °C and 10 Pa, so the sort can change along the series. A product can fall back until its by-product leaves, or until a further step uses it up, which is assumed to take a second. An H atom that splits off an arriving molecule on a metal is assumed not to return. The layer is one packing in a small periodic cell, on an ideal slab, and a missing molecule repeats in every cell. A real layer has a range of gaps, and boundaries and dirt, and can spread aside to make room. A co-reactant can also change it, as by hydrolysing a silane's remaining ligands. So these numbers don't say whether a real film grows. No barrier in a layer has been checked against a measurement. Forty cases on layers were searched again, from another seed and with twice the effort. In r²SCAN+rVV10, 76 bound states moved by 0.06 eV on average (5% of the binding), and three were lower by 0.2 to 0.9 eV. 126 reactions' tops moved by 0.15 eV (13% of their mean distance from the gas's level): 12 were lower by 0.2 to 1.3 eV, and 14 higher by 0.2 to 1.0. So the fastest rate at 250 °C moved over a hundredfold on 17 of 75 faces. Both searches share their potentials and their rules for sites, and can miss the same path. These are calculated steps on ideal slabs, and no forecast of whether or where a film grows, even where the methods agree. A rule that we built on such steps called 22 of 50 published cases of selective deposition rightly (44%), where always saying “no selectivity” gets 25."], "members": [{"member": "aniline", "r²SCAN+rVV10": -6.0, "rev-vdW-DF2": -5.33, "optB88-vdW": -5.34}]}, {"quantity": "the energy of the fastest reaction's top on the layer with one molecule missing, from the reactants, in eV", "methods_and_checks": ["Plane-wave PAW DFT on slabs in the DFT code. Learned potentials proposed the structures, r²SCAN+rVV10 converged them, and any other method is a single point on those. Energies have no zero-point terms. Each member has the fastest of its searched reactions, by transition-state theory at 250 °C and 10 Pa, so the sort can change along the series. A product can fall back until its by-product leaves, or until a further step uses it up, which is assumed to take a second. An H atom that splits off an arriving molecule on a metal is assumed not to return. The layer is one packing in a small periodic cell, on an ideal slab, and a missing molecule repeats in every cell. A real layer has a range of gaps, and boundaries and dirt, and can spread aside to make room. A co-reactant can also change it, as by hydrolysing a silane's remaining ligands. So these numbers don't say whether a real film grows. No barrier in a layer has been checked against a measurement. Forty cases on layers were searched again, from another seed and with twice the effort. In r²SCAN+rVV10, 76 bound states moved by 0.06 eV on average (5% of the binding), and three were lower by 0.2 to 0.9 eV. 126 reactions' tops moved by 0.15 eV (13% of their mean distance from the gas's level): 12 were lower by 0.2 to 1.3 eV, and 14 higher by 0.2 to 1.0. So the fastest rate at 250 °C moved over a hundredfold on 17 of 75 faces. Both searches share their potentials and their rules for sites, and can miss the same path. These are calculated steps on ideal slabs, and no forecast of whether or where a film grows, even where the methods agree. A rule that we built on such steps called 22 of 50 published cases of selective deposition rightly (44%), where always saying “no selectivity” gets 25."], "members": [{"member": "aniline", "note": "MoCl₅ → MoCl₄* + Cl*. Its top is a constrained structure, and no saddle. Somewhere on its path inhibitors have moved across the face, with no barrier calculated for that. Somewhere on its path other bonds changed too, or an inhibitor was pushed up.", "r²SCAN+rVV10": -4.93, "rev-vdW-DF2": -4.3, "optB88-vdW": -4.29}]}]}